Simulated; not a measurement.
{"material": "amorphous In₄₄Zn₂₉Ga₂₇ oxide", "family": "amorphous oxide semiconductors", "design": {"base": "In", "second": "Ga", "second_percent": 27, "third": "Zn", "third_percent": 29, "fourth": null, "fourth_percent": 0}, "nominal_atomic_percent": {"Ga": 11.46, "In": 18.68, "O": 57.54, "Zn": 12.31}, "method": "One cell of this glass, which learned potentials quenched from the melt and DFT then relaxed. One cell's values scatter about the glass's. Springs kept the hot anions from pairing. So fast a quench leaves more disorder than a real glass has, and the composition may really crystallise or unmix. VASP then calculated the cells in r²SCAN+rVV10 at one k-point, without spin. A cell counts as relaxed if no force is over 0.15 eV/Å. A learned potential proposes how the ions follow a strain or a field, and directions in which it slides are pinned. That can leave one cell's modulus a fifth too high. The moduli are Voigt's averages, an upper bound. Neighbours are counted within 1.32 times the cation's usual distance to its three nearest anions, and their means are over the cations. The mean bond length averages each kind of bond's median. The formation energy is from the elements' crystals and molecules, whose runs had their own cutoff and k-meshes, with no correction. The electrons' responses are plain r²SCAN's. ε∞ is from our DFT code, by perturbation theory on a 3×3×3 mesh, with the cells as VASP had relaxed them. The ions' part of κ is VASP's, with Born charges from a finite field at one k-point. The spectrum is VASP's, of independent electrons on a 3×3×3 mesh, with the empty bands raised by HSE06's shift. Tauc's line is fitted where α is 30,000 to 200,000 per cm, and no gap is given where it ends well below the cells' lowest transitions. The index is at 633 nm, from our DFT code's ε∞, with that spectrum's dispersion.", "check_against_measurements": {"summary": "Against measurements on dense films and bulk glasses of oxides and oxynitrides, this method's mean error, and its root-mean-square error in a change, were: density 1% low and 5% (45 cases); Young's modulus 18% low and 21% (29 cases); index 1% high and 3% (34 cases); dielectric constant κ 3% low and 37% (76 cases); Tauc gap 13% low and 23% (31 cases, and 1 with no value). Over amorphous materials of all sorts, they were 1% high and 2% for 50 bond lengths, and 1% high and 13% for 53 coordination numbers. No formation energy or thermal conductivity was compared. Those cases had ε∞ from VASP's finite field at one k-point, so the index and κ with our DFT code's ε∞ haven't been compared with measurements.", "properties": {"density": {"bar": "met", "least_change_taken_as_resolved": "12%"}, "Young's modulus": {"bar": "missed, with an error in a change of 21% (23% among films), against a bar of 11% and 64% for predicting no change", "least_change_taken_as_resolved": "26%"}, "refractive index": {"bar": "missed, with an error in a change of 4.1% among films, against a bar of 3.5% and 19% for predicting no change", "least_change_taken_as_resolved": "7%"}, "dielectric constant κ": {"bar": "missed, with an error in a change of 37% (45% among films), against a bar of 15% and 90% for predicting no change", "least_change_taken_as_resolved": "57%"}, "mean bond length": {"bar": "missed, with an error in a change of 2.7% among films, against a bar of 2% and 22% for predicting no change", "least_change_taken_as_resolved": "4%"}, "mean coordination number": {"bar": "missed, with an error in a change of 13% (15% among films), against a bar of 10% and 69% for predicting no change", "least_change_taken_as_resolved": "17%"}}}, "atoms_in_the_cell": {"Ga": 11, "In": 19, "O": 58, "Zn": 13}, "density_g_per_cm3": 6.014, "youngs_modulus_gpa": 105.258, "mean_coordination": 4.837, "mean_bond_length_angstrom": 2.04, "formation_energy_ev_per_atom": -1.771, "static_dielectric_constant": 13.87, "refractive_index": 2.102, "bulk_modulus_gpa": 104.852, "shear_modulus_gpa": 39.491, "electronic_dielectric_constant": 4.163, "hse06_gap_between_levels_at_gamma_ev": 2.39, "failures": [], "structure_from_the_learned_potential": {"cubic_cell_side_angstrom": 10.957, "positions_angstrom": {"Ga": [[0.961, 10.66, 4.098], [7.746, 3.911, 4.548], [0.959, 2.224, 9.142], [0.461, 7.637, 0.642], [4.027, 9.912, 3.008], [3.456, 4.449, 6.969], [5.84, 2.358, 6.841], [1.598, 9.176, 6.506], [9.182, 6.308, 6.784], [7.921, 6.338, 9.903], [3.745, 7.935, 7.893]], "In": [[5.062, 10.344, 6.289], [2.141, 1.544, 6.297], [3.975, 0.322, 9.288], [2.369, 5.71, 10.076], [6.154, 5.704, 7.209], [7.688, 6.913, 3.9], [4.63, 5.234, 2.007], [9.786, 1.723, 6.157], [1.214, 10.851, 1.019], [8.918, 9.717, 5.794], [4.147, 7.176, 4.748], [8.944, 1.191, 10.783], [6.835, 8.838, 8.846], [5.94, 0.002, 0.825], [8.095, 4.04, 1.343], [5.573, 3.642, 10.096], [9.029, 1.364, 3.057], [5.403, 2.109, 3.793], [10.458, 9.931, 9.075]], "O": [[0.79, 3.675, 10.28], [4.874, 1.746, 10.837], [1.809, 1.813, 1.438], [10.907, 7.334, 2.475], [2.378, 10.57, 5.578], [7.864, 2.301, 7.228], [10.579, 10.824, 2.609], [9.759, 10.902, 7.277], [2.546, 1.618, 8.409], [10.68, 9.292, 0.289], [4.939, 3.706, 7.894], [0.459, 6.599, 10.112], [8.933, 7.719, 5.385], [8.525, 5.128, 3.226], [9.654, 2.57, 1.41], [4.937, 0.516, 2.591], [4.608, 1.343, 5.622], [0.551, 1.348, 4.854], [6.167, 3.383, 5.303], [0.862, 8.851, 8.101], [2.207, 10.03, 2.823], [7.072, 9.864, 6.904], [4.04, 3.339, 2.801], [3.684, 4.422, 0.161], [5.657, 0.937, 8.003], [0.297, 2.609, 7.425], [8.414, 7.266, 8.277], [2.709, 10.286, 10.686], [2.29, 7.205, 0.943], [4.807, 9.031, 1.546], [3.666, 7.259, 9.554], [2.144, 5.019, 8.071], [8.406, 10.435, 9.552], [9.019, 5.427, 0.065], [0.199, 9.22, 5.116], [9.727, 4.871, 7.951], [5.736, 6.673, 3.192], [0.903, 4.407, 2.783], [3.155, 5.878, 3.461], [8.478, 0.489, 4.811], [3.727, 9.78, 7.773], [2.745, 7.693, 6.309], [5.565, 7.669, 7.512], [2.439, 3.542, 5.719], [7.274, 2.73, 2.962], [7.979, 0.185, 1.403], [9.413, 3.126, 4.669], [6.973, 7.681, 10.629], [4.517, 5.578, 5.995], [6.915, 5.02, 8.998], [10.733, 5.822, 5.607], [6.247, 4.777, 0.822], [4.774, 9.164, 4.539], [7.937, 8.443, 2.556], [7.713, 5.496, 5.819], [10.933, 0.881, 10.054], [5.521, 9.991, 10.025], [7.726, 2.776, 10.246]], "Zn": [[8.322, 3.618, 8.55], [0.546, 3.208, 1.254], [10.433, 5.015, 9.791], [6.405, 7.942, 1.486], [10.753, 7.482, 4.404], [2.493, 3.927, 3.851], [0.568, 4.558, 6.993], [3.504, 2.466, 1.053], [7.648, 0.5, 8.032], [9.301, 9.497, 1.807], [3.56, 8.579, 0.044], [10.399, 4.656, 3.987], [1.575, 6.289, 2.531]]}}, "structure_relaxed_by_dft": {"cubic_cell_side_angstrom": 10.928, "positions_angstrom": {"Ga": [[0.961, 10.632, 4.076], [7.729, 3.906, 4.534], [0.962, 2.219, 9.122], [0.442, 7.606, 0.634], [4.014, 9.883, 3.004], [3.443, 4.441, 6.95], [5.816, 2.358, 6.828], [1.607, 9.154, 6.494], [9.171, 6.309, 6.772], [7.906, 6.325, 9.893], [3.733, 7.898, 7.871]], "In": [[5.039, 10.32, 6.277], [2.165, 1.541, 6.268], [3.963, 0.319, 9.27], [2.351, 5.672, 10.057], [6.139, 5.682, 7.185], [7.668, 6.894, 3.91], [4.606, 5.232, 1.982], [9.765, 1.725, 6.146], [1.197, 10.814, 1.001], [8.897, 9.698, 5.78], [4.145, 7.159, 4.729], [8.924, 1.185, 10.765], [6.823, 8.822, 8.823], [5.929, 10.909, 0.821], [8.079, 4.04, 1.342], [5.567, 3.631, 10.074], [8.999, 1.361, 3.049], [5.379, 2.113, 3.781], [10.397, 9.872, 9.056]], "O": [[0.82, 3.685, 10.261], [4.882, 1.731, 10.806], [1.809, 1.788, 1.451], [10.846, 7.31, 2.469], [2.391, 10.538, 5.538], [7.83, 2.306, 7.197], [10.546, 10.8, 2.602], [9.726, 10.883, 7.276], [2.553, 1.619, 8.381], [10.624, 9.268, 0.285], [4.921, 3.7, 7.888], [0.452, 6.598, 10.052], [8.912, 7.704, 5.387], [8.513, 5.126, 3.213], [9.634, 2.566, 1.406], [4.929, 0.517, 2.588], [4.553, 1.36, 5.613], [0.555, 1.353, 4.846], [6.142, 3.386, 5.284], [0.817, 8.793, 8.064], [2.19, 9.972, 2.796], [7.054, 9.839, 6.882], [4.034, 3.34, 2.784], [3.684, 4.39, 0.151], [5.638, 0.919, 7.983], [0.286, 2.606, 7.416], [8.421, 7.276, 8.279], [2.686, 10.241, 10.641], [2.282, 7.162, 0.931], [4.795, 8.999, 1.548], [3.677, 7.203, 9.532], [2.133, 5.029, 8.048], [8.36, 10.405, 9.542], [9.023, 5.421, 0.083], [0.187, 9.211, 5.112], [9.705, 4.86, 7.923], [5.727, 6.65, 3.178], [0.908, 4.401, 2.767], [3.149, 5.871, 3.446], [8.444, 0.498, 4.806], [3.676, 9.752, 7.745], [2.731, 7.655, 6.277], [5.559, 7.652, 7.48], [2.399, 3.55, 5.705], [7.251, 2.732, 2.944], [7.955, 0.182, 1.411], [9.396, 3.115, 4.654], [6.963, 7.674, 10.618], [4.512, 5.556, 5.962], [6.901, 5.013, 8.977], [10.72, 5.813, 5.577], [6.241, 4.793, 0.815], [4.776, 9.138, 4.535], [7.908, 8.429, 2.581], [7.702, 5.482, 5.804], [10.906, 0.868, 10.032], [5.479, 9.931, 9.999], [7.715, 2.774, 10.216]], "Zn": [[8.311, 3.613, 8.521], [0.558, 3.198, 1.255], [10.412, 5.002, 9.75], [6.385, 7.901, 1.5], [10.734, 7.471, 4.402], [2.494, 3.923, 3.839], [0.58, 4.549, 6.948], [3.499, 2.446, 1.048], [7.634, 0.509, 8.009], [9.269, 9.461, 1.821], [3.572, 8.544, 0.034], [10.376, 4.644, 3.964], [1.562, 6.285, 2.538]]}}, "run_times": ["r²SCAN response to a field in our DFT code, 4 runs (99 to 101 atoms): 27 to 31 s each on one H100."]}